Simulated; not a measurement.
{"step": "a step that breaks O109–H261 and forms Zn60–O109 and O242–H261, which the search gave in place of O–H → H on another O, sought towards the channel's middle, in a cell of charge +1", "site": "one of the stack's own O atoms", "place": "3.4 Å into the amorphous HfO₂ from interface 1, amorphous In₃GaZn₂O₈ under amorphous HfO₂", "stack": "amorphous HfO₂ on amorphous In₃GaZn₂O₈", "model": "The clean cell has 260 atoms and is 11.0 × 11.0 Å in the plane. It repeats 14 Å of amorphous In₃GaZn₂O₈ and 12 Å of amorphous HfO₂, with no vacuum. The periodic stack has 14 Å of amorphous In₃GaZn₂O₈ and 12 Å of amorphous HfO₂, with two abrupt interfaces and no hydrogen. Both glasses were melted and quenched together, with walls to keep their cations from mixing, on the learned potential NEP89, and then annealed on the learned potential PET-MAD, while a restraint kept the layers from polarising along the normal. This one was chosen from 8 that r²SCAN relaxed, by their energies, gaps, built-in fields and odd coordinations. It was quenched as InGaZnO₄, and In then replaced half of the Ga, evenly in depth and on the sites with more neighbours. r²SCAN aged it by keeping whichever of 812 local disturbances lowered it, and relaxed its atoms and its period at a fixed area. The glass rearranged on that replacement, with atoms moving by up to 2.3 Å, so a site may have other neighbours than in the InGaZnO₄ stack. The disorder of so small a cell leaves a built-in field of about 0.4 V/nm in the amorphous In₃GaZn₂O₈, in r²SCAN. It is one model of many possible local structures.", "method": "Plane-wave PAW DFT in our DFT code, with waves that fade out about a cutoff of 510 eV and end at 561, the one k-point (¼, ¼, ¼) and 0.01 eV of Gaussian smearing. A model of springs sketched routes for this step, with its possible partners and the sides from which they meet. PET-MAD and another learned potential followed those, and proposed 6 routes. The meta-GGA r²SCAN took a single point at each one's top, and relaxed the ends of each, with all atoms free in a fixed lattice. It ran a climbing-image nudged elastic band of five inner images on 2 of them, and the one with about the lowest top is given, with a preference for the named bonds and for low ends. The screened hybrid HSE06 then relaxed that route's ends and band again. The values in the double range-separated hybrid HISS are single points on HSE06's structures. A charge's periodic images are removed by this study's own solution of Komsa and Pasquarello's model for layered dielectrics. A band edge is the bulk's in the same functional, lined up by the potential in its layer. Every functional's start, top and end were solved with a search for lower electronic states. This is one step at one site of one model, and another mechanism can be lower. The energies have no vibrations, tunnelling or temperature.", "known_errors": "Against 10 measured activation energies of H₂'s reaction with dangling bonds and of the H's loss, with zero-point terms, HSE06 was 0.35 eV off on average (16% of their size). That missed our marks, but beat predicting no change between like cases. The others' mean misses were: HISS 0.36 eV (17%), r²SCAN 0.39 eV (18%). At the Si and Ge of a channel, its barriers counted from H₂ in the gas were on average 0.33 eV too low (21%), and its energies to free an H atom 0.48 eV too high (18%). Some of the measured barriers count from H₂ dissolved in the oxide, which could move that first error by 0.1 eV (6%) either way. Those are all in Si, SiGe, SiC or SiO₂, and no other material's, passivant's or step's energy was checked. In 162 cases drawn at random, a wider search from another seed found a top over 0.1 eV lower in r²SCAN for 11, by up to 1.05 eV (65% of its barrier). In 124 cases, VASP's r²SCAN barrier on the same structures differed by 0.01 eV on average (0.9%).", "notes": ["The path was begun for the named step, so a more direct one between these ends can be much lower.", "In HSE06 and r²SCAN the step between the relaxed ends differs from its name, as O109–H261 also breaks and O255–H261 is parted at both ends.", "In r²SCAN an atom over 5 Å away moves by over 0.4 Å between the ends, so the energies may include a change in the stack itself.", "The two paths differ in whether Hf144–O195 changes, so some of the functionals' spread may come from that."], "conventions": "The reaction energy is the end's less the start's. Each is this route's own local minimum, with the reactants or the products side by side, and their lowest form can lie well under it. Atoms keep their numbers in the clean stack, but for added ones and the site's own H, which follow those, and z runs across the layers. Each near atom is given in one periodic image, so a bond may cross the cell's edge. An IAO charge is an atom's charge in our DFT code's intrinsic atomic orbitals. This thin cell's gap is wider than the bulk's, so it can hold a carrier on atoms that it would leave in a thick layer.", "bonds_in_HSE06": {"broken": ["O109–H261"], "formed": ["Zn60–O109", "O242–H261"]}, "barrier_eV": {"HSE06": 1.42, "HISS": 1.57, "r²SCAN": 1.29}, "reverse_barrier_eV": {"HSE06": 1.43, "HISS": 1.57, "r²SCAN": 1.32}, "reaction_energy_eV": {"HSE06": -0.01, "HISS": 0.0, "r²SCAN": -0.03}, "agreement_of_the_functionals": {"spread_of_the_barrier": "0.28 eV, or 20% of HSE06's barrier", "all_give_the_reaction_energy_one_sign": true}, "paths": {"HSE06": {"distance_along_it_angstrom": [0.0, 0.78, 1.37, 2.14, 2.78, 3.71, 4.54], "uncorrected_energy_eV": [0.0, 0.06, 0.49, 0.92, 1.42, 0.13, -0.01], "lengths_angstrom": {"Zn60–O109": [2.55, 2.18, 2.09, 2.11, 2.11, 2.06, 2.04], "O109–H261": [0.98, 1.0, 1.5, 1.96, 2.26, 2.23, 2.4], "O242–H261": [2.42, 2.69, 2.75, 2.12, 1.38, 0.97, 0.96], "O255–H261": [1.85, 1.59, 1.04, 0.99, 1.19, 2.21, 2.59]}}, "r²SCAN": {"distance_along_it_angstrom": [0.0, 0.8, 1.59, 2.28, 3.2, 4.01, 4.85], "uncorrected_energy_eV": [0.0, 0.01, 0.34, 0.61, 1.31, 0.17, -0.02], "lengths_angstrom": {"Zn60–O109": [2.52, 2.4, 2.09, 2.08, 2.07, 2.04, 2.02], "O109–H261": [0.98, 0.99, 1.2, 1.75, 2.26, 2.24, 2.39], "Hf144–O195": [3.01, 2.6, 2.52, 2.47, 2.45, 2.47, 2.54], "O242–H261": [2.41, 2.45, 2.73, 2.38, 1.39, 0.97, 0.97], "O255–H261": [1.85, 1.8, 1.24, 1.0, 1.2, 2.11, 2.56]}}}, "hydrogen's_vibrations_in_r²SCAN": {"moving_atoms_with_all_others_held": ["H261"], "harmonic_modes_per_cm": {"start": [671, 1071, 3327], "top": ["1186i", 1382, 1414], "end": [709, 861, 3585]}, "zero_point_energy_to_add_eV": {"barrier": {"H": -0.141, "D": -0.1}, "reverse_barrier": {"H": -0.146, "D": -0.104}, "reaction_energy": {"H": 0.005, "D": 0.004}}}, "rates": {"about": "Estimates as (kT/h) exp(−barrier/kT), with any zero-point term above, and with no entropy or tunnelling. They are for atoms that already lie as at that end, so the supply of a reactant isn't in them. A barrier under 0.15 eV has none, nor has a path with no top between its ends, or an end that is held or that lies over a dip. The isotope ratio is from the harmonic partition functions of the modes above. An error of 0.1 eV is a factor of 18 at 125 °C, and of 6 at 400 °C.", "forward at 125 °C": {"log10_per_second": {"HSE06": -3.3, "HISS": -5.2, "r²SCAN": -1.6}, "spread_in_decades": 3.6, "rate_over_that_with_D_for_every_moving_H": 3.7}, "forward at 400 °C": {"log10_per_second": {"HSE06": 3.6, "HISS": 2.4, "r²SCAN": 4.5}, "spread_in_decades": 2.1, "rate_over_that_with_D_for_every_moving_H": 2.3}, "reverse at 125 °C": {"log10_per_second": {"HSE06": -3.3, "HISS": -5.1, "r²SCAN": -1.9}, "spread_in_decades": 3.2, "rate_over_that_with_D_for_every_moving_H": 3.9}, "reverse at 400 °C": {"log10_per_second": {"HSE06": 3.5, "HISS": 2.5, "r²SCAN": 4.4}, "spread_in_decades": 1.9, "rate_over_that_with_D_for_every_moving_H": 2.5}}, "electrons_in_HSE06": {"gap of amorphous In₃GaZn₂O₈, eV": 2.26, "start": {"iao_charges": {"H261": 0.36, "O242": -0.9, "O255": -0.78}}, "top": {"iao_charges": {"H261": 0.35, "O242": -0.89, "O255": -0.79}}, "end": {"iao_charges": {"H261": 0.37, "O242": -0.82, "O255": -0.76}}}, "ends_in_HSE06": {"start": [{"atom": "H261", "bonds_angstrom": {"O109": 0.977}}, {"atom": "O242", "bonds_angstrom": {"Hf178": 2.037, "Hf147": 2.039, "Zn60": 2.08}, "bond_angles_degrees": [89.6, 120.2, 140.4]}, {"atom": "O255", "bonds_angstrom": {"Hf168": 2.067, "Hf177": 2.091, "Hf170": 2.142}, "bond_angles_degrees": [102.2, 104.3, 113.3]}], "end": [{"atom": "H261", "bonds_angstrom": {"O242": 0.965}}, {"atom": "O242", "bonds_angstrom": {"H261": 0.965, "Hf178": 2.172, "Hf147": 2.232, "Zn60": 2.273}, "bond_angles_degrees": [79.4, 93.9, 99.6, 103.7, 128.1, 142.5]}, {"atom": "O255", "bonds_angstrom": {"Hf168": 2.046, "Hf177": 2.065, "Hf170": 2.117}, "bond_angles_degrees": [103.7, 106.8, 114.4]}]}, "near_atoms_in_HSE06_angstrom": {"start": {"H261": [0.51, -0.78, -0.56], "O255": [-0.59, -1.12, 0.9], "O242": [0.24, 1.56, -1.13], "O109": [1.24, -0.96, -1.17], "O252": [-0.86, 1.25, 1.53], "Zn60": [-0.64, 0.2, -2.43], "Hf170": [-2.31, 0.11, 0.59], "O72": [-2.08, -0.32, -1.35], "Hf177": [0.39, -0.25, 2.53], "O214": [2.22, -1.2, 1.79], "Hf147": [2.04, 1.25, -2.05], "Hf178": [-0.86, 3.05, -0.3], "Hf171": [2.39, -2.22, 0.08], "O232": [1.8, 1.29, 2.38], "Hf168": [-1.05, -3.01, 1.62], "O97": [1.04, 3.26, 0.83], "O190": [0.72, -3.56, 0.69], "O239": [-2.85, -1.77, 1.78], "O259": [0.74, 0.71, -3.62], "O120": [-0.07, -2.31, 3.26], "O113": [-0.92, 3.77, -2.32], "O91": [2.11, 3.11, -2.76]}, "top, those over 0.1 Å from the start": {"H261": [0.0, 0.0, 0.0], "O255": [-0.43, -0.87, 0.69], "O242": [0.23, 1.14, -0.75], "O109": [1.36, -1.05, -1.47], "O252": [-0.93, 1.33, 1.62], "Zn60": [-0.45, -0.32, -2.28], "Hf170": [-2.37, 0.21, 0.58], "Hf177": [0.4, -0.14, 2.54], "O214": [2.19, -1.09, 1.74], "Hf147": [2.02, 1.01, -2.01], "Hf178": [-0.78, 2.95, -0.26], "Hf171": [2.26, -2.11, -0.03], "O232": [1.81, 1.4, 2.41], "O239": [-2.75, -1.63, 1.74], "O259": [0.68, 0.64, -3.57], "O120": [-0.07, -2.17, 3.18], "O113": [-0.8, 3.5, -2.28], "O91": [2.03, 2.95, -2.71]}, "end, those over 0.1 Å from the start": {"H261": [0.36, 1.0, -0.19], "O242": [0.26, 1.52, -0.99], "O109": [1.34, -0.85, -1.35], "Zn60": [-0.39, -0.26, -2.25], "O214": [2.16, -1.13, 1.74], "Hf147": [2.14, 1.1, -2.12], "Hf178": [-0.96, 3.14, -0.23], "Hf171": [2.25, -2.09, -0.04], "O113": [-0.86, 3.66, -2.29]}}, "other_routes_in_r²SCAN": ["Its start relaxed to the end's bonds, or most of the way.", "Its start relaxed to the end's bonds, or most of the way.", "Its top lies 0.02 eV over the given one's, and in it O109–H261 also breaks and O255–H261 doesn't change as named."], "run_times": ["r²SCAN relaxation in our DFT code (260 atoms): 135 s on 16 vCPUs (AMD EPYC).", "r²SCAN single point with a search for lower states in our DFT code, 4 runs (260 to 261 atoms): 209 to 312 s each on 32 vCPUs (AMD EPYC).", "sketches of the reaction's routes from a model of springs: 4 s on 2 vCPUs (AMD EPYC).", "searches for saddles and their ends with a learned potential, and not DFT (261 atoms): 15 s on one shared H100.", "r²SCAN single point in our DFT code, 6 runs (261 atoms): 96 to 134 s each on 16 vCPUs (AMD EPYC).", "r²SCAN relaxation of a reaction's end in our DFT code, 12 runs (261 atoms): 235 to 545 s each on 16 vCPUs (AMD EPYC, Intel Xeon).", "search of the reaction's routes with the learned potential PET-MAD (261 atoms): 877 s on 16 vCPUs (AMD EPYC).", "r²SCAN elastic band in our DFT code, 2 runs (261 atoms): 958 to 963 s each on 32 vCPUs (AMD EPYC, Intel Xeon).", "HSE06 relaxation in our DFT code (260 atoms): 35 s on one H200.", "HSE06 single point with a search for lower states in our DFT code (260 atoms): 1,199 s on 32 vCPUs (AMD EPYC).", "HSE06 relaxation of a reaction's end in our DFT code (261 atoms): 20 s on one H100.", "HSE06 relaxation of a reaction's end in our DFT code (261 atoms): 34 s on one H200.", "HSE06 elastic band in our DFT code (261 atoms): 121 s on one H200.", "HSE06 single point with a search for lower states in our DFT code (261 atoms): 70 s on one H100.", "HSE06 single point with a search for lower states in our DFT code, 2 runs (261 atoms): 61 s each on one H200.", "HISS single point with a search for lower states in our DFT code, 2 runs (261 atoms): 86 to 87 s each on one H100.", "HISS single point with a search for lower states in our DFT code (260 atoms): 1,479 s on 32 vCPUs (AMD EPYC).", "HISS single point with a search for lower states in our DFT code (261 atoms): 121 s on one H200.", "r²SCAN displacements of hydrogen in our DFT code, 3 runs (261 atoms): 398 to 467 s each on 16 vCPUs (AMD EPYC)."]}